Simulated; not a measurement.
{"formula": "BiClF8", "space_group": "P-1", "property": "Bader charges", "method": {"name": "r²SCAN+rVV10, with Bader's analysis of the density", "program": "our DFT code", "known_error": "In our tests on over 100 crystals, our DFT code's and VASP's mean charges of an element differed by 0.01 e in the median, and by about 0.3 e at most, in perchlorates, where our DFT code's match a calculation with all the electrons."}, "notes": ["Sites are numbered by element in the order of the structure's list, and are given only where an element's atoms differ by 0.05 e or more.", "A Bader charge is not an oxidation state: in a salt it's usually smaller, and in an alloy it also counts how the atoms share the space.", "Our own script averages the atoms' charges, and gives any maximum of the density on a bond between two like atoms of a non-metal or metalloid to those atoms.", "The values leave out spin–orbit coupling.", "The remaining notes are on the crystal's structure and ground state.", "In a crystal of molecules, the gap in r²SCAN+rVV10 was typically 35 to 45% narrower than by G₀W₀ in our tests."], "structure": {"cell": {"a": 4.977, "b": 5.603, "c": 10.433, "alpha": 91.2, "beta": 96.14, "gamma": 93.53}, "sites": [["Bi", "1a", 0, 0, 0], ["Bi", "1b", 0, 0, 0.5], ["Cl", "2i", 0.4292, 0.4003, 0.253], ["F", "2i", 0.1103, 0.7134, 0.4099], ["F", "2i", 0.1205, 0.2167, 0.3565], ["F", "2i", 0.1825, 0.8345, 0.1476], ["F", "2i", 0.1908, 0.3238, 0.0669], ["F", "2i", 0.2971, 0.9395, 0.8936], ["F", "2i", 0.3579, 0.0431, 0.605], ["F", "2i", 0.3572, 0.4623, 0.8274], ["F", "2i", 0.3993, 0.5459, 0.6103]], "relaxed_in": "r²SCAN+rVV10", "starting_structure": "a measured one from the Crystallography Open Database"}, "values": {"mean_charges_e": {"Bi": 3.01, "Cl": 1.48, "F": -0.56}, "charges_of_unlike_sites_e": {"F1": -0.61, "F2": -0.64, "F3": -0.61, "F4": -0.62, "F5": -0.62, "F6": -0.62, "F7": -0.38, "F8": -0.39}, "mean_basin_volumes_Å3": {"Bi": 11.7, "Cl": 14.0, "F": 14.8}}, "ground_state": {"method": "r²SCAN+rVV10", "program": "our DFT code", "energy_above_hull_meV_per_atom": 0, "magnetic_order": "none"}, "notes_on_the_results": {"notes": ["The remaining notes are on the crystal's structure and ground state.", "Its volume ends 6% smaller than in the measured structure from which it began. The calculation leaves out thermal and zero-point expansion.", "An estimate puts this formula's other structure higher. It rests on a stored DFT result in our DFT code's r²SCAN, shifted by a fit to the scale of our DFT code's r²SCAN+rVV10. Only the shift depends on a structure that a learned potential relaxed."]}, "run_times": {"this_property": ["Our DFT code, r²SCAN+rVV10 single point with Bader charges (20 atoms, 144 k-points): 17 s on 16 vCPUs (AMD EPYC)."]}}